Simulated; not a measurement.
{"formula": "Dy", "space_group": "P6_3/mmc", "property": "the elastic constants, and the bulk, shear and Young's moduli", "method": {"name": "small strains, starting from the crystal as relaxed in SCAN", "program": "VASP 6.6.1", "run_in": "SCAN", "as_run": ["VASP strained the relaxed crystal, in SCAN."], "in_general": "The cell is strained slightly along each independent direction, its atoms are relaxed, and the elastic constants are read from the stresses, in the ground state's own method and magnetic order. The moduli are Hill's means for a dense polycrystal at 0 K. They say how a perfect crystal gives at first, and nothing of when it yields or breaks. Our DFT code, VASP or ABINIT gives the forces and stresses, and our own scripts fit the constants to them. Outside our DFT code they also relax the atoms, and they correct VASP's stress for its cutoff.", "caveats": ["Our PAW files hold the 4f electrons of Dy in the core, as those of a trivalent ion, so its 4f moments and levels are left out unless a method treats that shell by name."]}, "notes": ["VASP strained the relaxed crystal, in SCAN."], "caution": "Some of these results are doubtful; see the notes after them.", "values": {"bulk_modulus_in_GPa": null, "shear_modulus_in_GPa": null, "Young's_modulus_in_GPa": null}, "structure": {"cell": {"a": 3.587, "c": 5.567}, "sites": [["Dy", "2c", "1/3", "2/3", 0.25]], "relaxed_in": "SCAN", "starting_structure": "a measured one from the Crystallography Open Database"}, "notes_on_the_results": {"notes": ["Stiffness: no reliable result. A strained cell lies 5.9 meV per atom lower than it would if its stress were linear in the strain, so the stresses give no reliable elastic constants. That can happen where a strain lets an open shell's orbitals or spins settle into another state, or where the crystal is near an instability.", "A linear fit to the stresses all the same gives, in GPa, C₁₁ = 73.9, C₁₂ = 25.0, C₁₃ = 26.1, C₃₃ = 44.2, C₄₄ = 23.4 (atoms relaxed under strains of about 2%, x along a and y in the plane of a and b). Hill's mean of those gives a bulk modulus of 37.4 GPa and a shear modulus of 21.2 GPa. These numbers may be far off, and don't count as results."]}, "run_times": {"this_calculation": ["The learned potential PET-OMat, finite-difference Hessian to precondition DFT's relaxation, 5 runs (2 atoms): 1 to 9 s each on 4 vCPUs (AMD EPYC), summing to 20 s.", "VASP, SCAN relaxation in a fixed cell for the elastic constants, 3 runs (2 atoms, 7,935 k-points, spin-polarised, 1 step): 2.6 to 41 min each on 16 vCPUs, summing to 46 min.", "VASP, SCAN relaxation in a fixed cell for the elastic constants, 2 runs (2 atoms, 7,935 k-points, spin-polarised): 46 min (2 steps) and 73 min (3 steps) on 32 vCPUs (AMD EPYC).", "Together these used 76 vCPU-hours."]}}